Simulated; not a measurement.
{"material": "ZnO with Na on 4.17% of the cation sites and In on 4.17% of the cation sites, stress-free", "wanted": "its permittivity, stiffness and piezoelectric constants", "series": ["ZnO with 2 Na on cation sites and 2 X on cation sites, in a cell of 48 formula units, stress-free: the element X changes", "ZnO with n Na on cation sites and n In on cation sites, in a cell of 48 formula units, stress-free: the number n changes"], "method": "Plane-wave PAW DFT in our DFT code, at 0 K, in a neutral periodic cell of 48 formula units, Zn44Na2In2O48, with a smooth cutoff centred at 570 eV (510 in HSE06). Structures were searched with the learned potential PET-MAD, and relaxed on the forces of r²SCAN+rVV10. The cations are in one fixed quasi-random arrangement. The cell's a and c are relaxed, and it keeps its hexagonal shape. Values in r²SCAN, PBEsol, LDA and HSE06 are each relaxed again in that functional, on its own lattice. Gaps are between the last filled and the first empty level on four k-points that include Γ, after a search for lower electronic states. Optical permittivities and Born charges are by perturbation theory, on k-points that our DFT code refines. The ions' harmonic response, the stiffness and the Berry phases are by finite differences on a shifted 2×2×2 k-mesh, and in HSE06 on those four points.", "definitions": "Permittivities are relative and at fixed strain, stiffnesses are at fixed field, and piezoelectric constants are the proper ones. All are those of one domain, with no part from moving walls, hopping defects or a change of phase. Axis 3 is c, from a cation to the anion that it bonds along c, and the tensors are averaged about it. d33f = e33/C33 and e31f = e31 − e33·C13/C33 are a clamped film's, kt² = e33²/(e33² + ε₀·ε33·C33), and the sound speed is the longitudinal one at open circuit. The effective polar frequency is that at which one vibration with all the Born charges' strength would give the ions' part of the permittivity. The shifts are means along axis 3, for a field or a strain along it, and linearity is tested only there. Coordinations are Hoppe's effective ones.", "known_errors": ["Mean errors of r²SCAN+rVV10 against measurements at room temperature, with marks that were set beforehand: undoped wurtzites' stiffness, 5% on 15 values (mark 10%); undoped wurtzites' piezoelectric constants, 17% on 6 values (mark 20%); undoped wurtzites' static permittivity, 8% on 5 values (mark 15%); d33 in wurtzite alloys other than AlScN, 57% on 4 values (mark 30%), which misses; their gain in d33, 37% on 6 changes with doping (mark 50%); wurtzites' optical permittivity, 12% on 11 values (mark 10%) and 37% on 5 changes with doping (mark 50%), which misses.", "For ZnO and its alloys alone, the sizes were off by these amounts: static permittivity +12 to +18% (2 values); constants e +9 to +43% (3 values); constants d +71 to +122% (2 values); stiffness −19 to +14% (5 values); optical permittivity +13 to +20% (7 values).", "Most alloys' measured values are films' or resonators', and laboratories differ by up to about half, so that error may not all be the method's. Strained films, GaN's piezoelectric constants and hosts other than AlN, GaN and ZnO weren't checked against measurements.", "Against denser k-meshes, in three alloys, the semilocal permittivities, stiffnesses and e33 moved by 0.2% at most, and the shears' e by under 2%.", "In 8 polar cells VASP, along our DFT code's patterns of shifts, differed on average by 12.6% in the ions' part of ε33, 1.2% in e33 and 0.3% in C33.", "In 12 nitride alloys, the standard deviation between two or three quasi-random arrangements was 0 to 8% in e33, 1 to 12% in d33f and 0 to 5% in ε33."], "phases": {"wurtzite": {"static_permittivity_33": {"r²SCAN+rVV10": 9.8, "r²SCAN": 9.91, "PBEsol": 11.15, "LDA": 10.42, "HSE06": 9.27}, "static_permittivity_11": {"r²SCAN+rVV10": 8.79, "r²SCAN": 8.86, "PBEsol": 10.12, "LDA": 9.52, "HSE06": 8.15}, "optical_permittivity_33": {"r²SCAN+rVV10": 4.46, "r²SCAN": 4.4, "PBEsol": 5.36, "LDA": 5.17, "HSE06": 3.76}, "optical_permittivity_11": {"r²SCAN+rVV10": 4.41, "r²SCAN": 4.35, "PBEsol": 5.34, "LDA": 5.14, "HSE06": 3.71}, "e33_C_per_m2": {"r²SCAN+rVV10": 1.42, "r²SCAN": 1.35, "PBEsol": 1.32, "LDA": 1.4, "HSE06": 1.23}, "e31_C_per_m2": {"r²SCAN+rVV10": -0.67, "r²SCAN": -0.63, "PBEsol": -0.64, "LDA": -0.68, "HSE06": -0.56}, "e15_C_per_m2": {"r²SCAN+rVV10": -0.52, "r²SCAN": -0.49, "PBEsol": -0.49, "LDA": -0.53, "HSE06": -0.43}, "d33_pm_per_V": {"r²SCAN+rVV10": 15.6, "r²SCAN": 14.2, "PBEsol": 14.1, "LDA": 14.1, "HSE06": 11.8}, "d31_pm_per_V": {"r²SCAN+rVV10": -7.4, "r²SCAN": -6.7, "PBEsol": -6.8, "LDA": -6.9, "HSE06": -5.5}, "d15_pm_per_V": {"r²SCAN+rVV10": -15.0, "r²SCAN": -13.5, "PBEsol": -14.2, "LDA": -14.7, "HSE06": -10.5}, "d33f_pm_per_V": {"r²SCAN+rVV10": 7.16, "r²SCAN": 6.83, "PBEsol": 6.8, "LDA": 6.55, "HSE06": 6.24}, "e31f_C_per_m2": {"r²SCAN+rVV10": -1.48, "r²SCAN": -1.37, "PBEsol": -1.34, "LDA": -1.45, "HSE06": -1.19}, "thickness_coupling_kt2_percent": {"r²SCAN+rVV10": 10.5, "r²SCAN": 9.5, "PBEsol": 8.3, "LDA": 9.0, "HSE06": 8.6}, "C33_GPa": {"r²SCAN+rVV10": 199, "r²SCAN": 198, "PBEsol": 194, "LDA": 214, "HSE06": 198}, "C11_GPa": {"r²SCAN+rVV10": 200, "r²SCAN": 198, "PBEsol": 191, "LDA": 209, "HSE06": 201}, "C12_GPa": {"r²SCAN+rVV10": 127, "r²SCAN": 122, "PBEsol": 117, "LDA": 132, "HSE06": 115}, "C13_GPa": {"r²SCAN+rVV10": 113, "r²SCAN": 108, "PBEsol": 104, "LDA": 118, "HSE06": 100}, "C44_GPa": {"r²SCAN+rVV10": 35, "r²SCAN": 36, "PBEsol": 34, "LDA": 36, "HSE06": 41}, "sound_speed_along_c_km_per_s": {"r²SCAN+rVV10": 6.26, "r²SCAN": 6.24, "PBEsol": 6.13, "LDA": 6.33, "HSE06": 6.24}, "gap_eV": {"r²SCAN+rVV10": 1.09, "r²SCAN": 1.13, "PBEsol": 0.62, "LDA": 0.69, "HSE06": 2.37}, "lattice_constants_A": {"r²SCAN+rVV10": [3.254, 5.216], "r²SCAN": [3.264, 5.232], "PBEsol": [3.258, 5.235], "LDA": [3.216, 5.173], "HSE06": [3.277, 5.244]}, "what_explains_them_in_r²SCAN+rVV10": {"c_over_a": 1.603, "mean_u": 0.3815, "least_and_most_buckling_of_a_column_A": [0.49, 0.66], "volume_per_cation_site_A3": 23.91, "density_g_per_cm3": 5.673, "by_element": {"Zn": {"coordination": 4.0, "bond_A": 1.968, "bader_charge_e": 1.29, "born_charge_11_33_e": [2.09, 2.13], "shift_against_O_pm_per_MV_per_cm": 0.33, "shift_against_O_pm_per_percent_of_strain": 1.36}, "Na": {"coordination": 4.0, "bond_A": 2.196, "bader_charge_e": 0.85, "born_charge_11_33_e": [1.01, 1.05], "shift_against_O_pm_per_MV_per_cm": 0.11, "shift_against_O_pm_per_percent_of_strain": 1.97}, "In": {"coordination": 4.0, "bond_A": 2.06, "bader_charge_e": 1.84, "born_charge_11_33_e": [2.9, 3.01], "shift_against_O_pm_per_MV_per_cm": 0.54, "shift_against_O_pm_per_percent_of_strain": 2.54}, "O": {"coordination": 3.9, "bond_A": 1.975, "bader_charge_e": -1.29, "born_charge_11_33_e": [-2.08, -2.12]}}, "effective_polar_frequency_11_33_per_cm": [398, 368], "ions'_part_of_the_permittivity_33": {"linear": 5.35, "between fields of ±1 MV/cm": 5.35}, "with_the_ions_clamped": {"e33_C_per_m2": -0.63, "C33_GPa": 299}, "ions'_part_of_e33_C_per_m2": {"linear": 2.05, "between strains of ±0.5%": 2.05}}}}, "changes": {"from": "ZnO, stress-free", "the wurtzite phase's static permittivity along c": {"r²SCAN+rVV10": 0.28, "r²SCAN": 0.26, "PBEsol": 0.29, "LDA": 0.31, "HSE06": 0.23, "methods_agree_on_the_sign": "yes"}, "the wurtzite phase's e33, in C/m²": {"r²SCAN+rVV10": 0.09, "r²SCAN": 0.09, "PBEsol": 0.07, "LDA": 0.08, "HSE06": 0.07, "methods_agree_on_the_sign": "yes"}, "the wurtzite phase's d33 with its plane clamped, in pm/V": {"r²SCAN+rVV10": 1.21, "r²SCAN": 1.12, "PBEsol": 1.05, "LDA": 1.04, "HSE06": 0.94, "methods_agree_on_the_sign": "yes"}, "the wurtzite phase's thickness coupling kt², in %": {"r²SCAN+rVV10": 1.9, "r²SCAN": 1.7, "PBEsol": 1.4, "LDA": 1.5, "HSE06": 1.5, "methods_agree_on_the_sign": "yes"}, "the wurtzite phase's C33, in GPa": {"r²SCAN+rVV10": -24, "r²SCAN": -23, "PBEsol": -23, "LDA": -25, "HSE06": -21, "methods_agree_on_the_sign": "yes"}}, "r²SCAN+rVV10_structure_of_the_wurtzite_phase": {"cell_A": [[9.761, 0.0, 0.0], [0.0, 11.271, 0.0], [0.0, 0.0, 10.431]], "fractional_positions": {"Zn": "0.0003 0.0022 0.9985; 0.1667 0.2495 0.9968; 0.0011 0.1666 0.2501; 0.1610 0.4139 0.2447; 0.0007 0.9993 0.4997; 0.1636 0.2467 0.5016; 0.0006 0.1668 0.7487; 0.1641 0.4155 0.7550; 0.9987 0.5003 0.0000; 0.1646 0.7507 0.9982; 0.0050 0.6665 0.2535; 0.1655 0.9186 0.2483; 0.9924 0.4995 0.5050; 0.1614 0.7546 0.5022; 0.0000 0.6646 0.7498; 0.1650 0.9174 0.7511; 0.3321 0.0008 0.9949; 0.5006 0.2468 0.9995; 0.3308 0.1677 0.2476; 0.5012 0.4089 0.2395; 0.5032 0.2441 0.4984; 0.3344 0.1643 0.7482; 0.3319 0.5005 0.0077; 0.4973 0.7515 0.9918; 0.3275 0.6718 0.2475; 0.4978 0.9239 0.2483; 0.5014 0.7565 0.5090; 0.3297 0.6698 0.7529; 0.4996 0.9196 0.7509; 0.6677 0.0006 0.9983; 0.8332 0.2479 0.9985; 0.6691 0.1635 0.2492; 0.8380 0.4107 0.2509; 0.6683 0.9984 0.5002; 0.8330 0.2471 0.5016; 0.6655 0.1642 0.7475; 0.8337 0.4143 0.7517; 0.6683 0.4973 0.9962; 0.8375 0.7532 0.9947; 0.8371 0.9232 0.2522; 0.6742 0.4964 0.5087; 0.8374 0.7531 0.5064; 0.6694 0.6676 0.7538; 0.8353 0.9188 0.7500", "Na": "0.3348 0.0042 0.4973; 0.4997 0.4139 0.7594", "In": "0.3333 0.4970 0.4935; 0.6665 0.6699 0.2503", "O": "0.0000 0.0027 0.1872; 0.1638 0.2506 0.1859; 0.9986 0.1659 0.4396; 0.1543 0.4156 0.4360; 0.0000 0.0013 0.6896; 0.1665 0.2512 0.6911; 0.0000 0.1675 0.9382; 0.1667 0.4184 0.9445; 0.9974 0.5020 0.1901; 0.1643 0.7508 0.1875; 0.9977 0.6637 0.4420; 0.1514 0.9099 0.4320; 0.9998 0.4986 0.6927; 0.1636 0.7508 0.6910; 0.9998 0.6656 0.9398; 0.1642 0.9159 0.9426; 0.3313 0.0013 0.1870; 0.5028 0.2436 0.1900; 0.3314 0.1901 0.4303; 0.5119 0.4163 0.4345; 0.3313 0.9969 0.7083; 0.5005 0.2346 0.6826; 0.3329 0.1681 0.9406; 0.4983 0.4167 0.9704; 0.3320 0.5014 0.2039; 0.4930 0.7534 0.1847; 0.3344 0.6745 0.4390; 0.5180 0.9079 0.4309; 0.3174 0.5079 0.6884; 0.5003 0.7490 0.6966; 0.3312 0.6654 0.9429; 0.5014 0.9174 0.9425; 0.6693 0.9980 0.1873; 0.8342 0.2479 0.1884; 0.6705 0.1638 0.4378; 0.8338 0.4129 0.4390; 0.6686 0.9964 0.6898; 0.8335 0.2489 0.6907; 0.6676 0.1660 0.9383; 0.8346 0.4151 0.9420; 0.6712 0.4959 0.1913; 0.8413 0.7547 0.1882; 0.6684 0.6653 0.4482; 0.8345 0.9149 0.4399; 0.6816 0.5077 0.6911; 0.8354 0.7519 0.6942; 0.6683 0.6673 0.9477; 0.8345 0.9181 0.9397"}}, "run_times": ["one phase's search with PET-MAD, and its r²SCAN+rVV10 relaxations in our DFT code, 2 runs (96 atoms): 105 to 227 s each on 8 vCPUs (AMD EPYC, Intel Xeon).", "r²SCAN+rVV10 relaxations and responses to fields and strains, for 1 phase, in our DFT code (96 atoms): 120 s on one H100.", "the phases relaxed again in r²SCAN, in our DFT code, with steps from PET-MAD (96 atoms): 48 s on 8 vCPUs (AMD EPYC).", "r²SCAN relaxations and responses to fields and strains, for 1 phase, in our DFT code (96 atoms): 83 s on one H100.", "the phases relaxed again in PBEsol, in our DFT code, with steps from PET-MAD (96 atoms): 32 s on 8 vCPUs (AMD EPYC).", "PBEsol relaxations and responses to fields and strains, for 1 phase, in our DFT code (96 atoms): 70 s on one H100.", "the phases relaxed again in LDA, in our DFT code, with steps from PET-MAD (96 atoms): 78 s on 8 vCPUs (AMD EPYC).", "LDA relaxations and responses to fields and strains, for 1 phase, in our DFT code (96 atoms): 63 s on one H100.", "HSE06 relaxations and responses to fields and strains, for 1 phase, in our DFT code (96 atoms): 213 s on one H100."]}